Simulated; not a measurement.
{"formula": "LaY2Au3", "space_group": "P4/mmm", "property": "electric field gradients and quadrupole couplings", "method": {"name": "r²SCAN", "program": "dft", "known_error": "These runs use's own PAW data, which differ from the ground state's."}, "notes": ["The gradients are for atoms at rest. Vzz is the tensor's principal value of largest size. A coupling is the size of eQVzz/h, for the isotope's tabulated quadrupole moment Q (Stone, IAEA, INDC(NDS)-0833, 2021). A site's number counts its element's sites in the structure's order.", "Spin–orbit coupling is left out, which can move the gradients at and beside Au. In our tests it moved some heavy elements' by next to nothing, and Bi's in Bi₂Se₃ by over half."], "caution": "Some of these results are doubtful; see the notes after them.", "structure": {"cell": {"a": 3.643, "c": 10.943}, "sites": [["La", "1a", 0, 0, 0], ["Y", "2g", 0, 0, 0.3393], ["Au", "1d", 0.5, 0.5, 0.5], ["Au", "2h", 0.5, 0.5, 0.1897]], "relaxed_in": "r²SCAN", "starting_structure": "a calculated one from the Alexandria database"}, "values": {"sites": {"La": {"Vzz_1e21_V_per_m2": -7.34, "asymmetry": 0.0, "isotope": "139La", "quadrupole_coupling_size_MHz": 36.6, "highest_NQR_line_MHz": 7.84}, "Y": {"Vzz_1e21_V_per_m2": 1.84, "asymmetry": 0.0}, "Au1": {"Vzz_1e21_V_per_m2": -3.81, "asymmetry": 0.0, "Vzz_axis": "along c (towards a neighbouring Au)", "isotope": "197Au", "quadrupole_coupling_size_MHz": 50.4, "highest_NQR_line_MHz": 25.2}, "Au2": {"Vzz_1e21_V_per_m2": -0.88, "asymmetry": 0.0, "Vzz_axis": "along c (towards a neighbouring Au)", "isotope": "197Au", "quadrupole_coupling_size_MHz": 11.6, "highest_NQR_line_MHz": 5.82}}}, "ground_state": {"method": "r²SCAN", "program": "dft", "energy_above_hull_meV_per_atom": 52, "magnetic_order": "none"}, "notes_on_the_results": {"notes": ["At Au1, a coarser mesh of k-points changes the gradient by 11%.", "At Au2, a coarser mesh of k-points changes the gradient by 19%.", "By Löwdin's projections in the DFT code, Au1's d orbitals hold 9.60 electrons, and dxy + dx²−y² − (dxz + dyz)/2 − dz² is 0.00, with z along the axis of Vzz; Au2's d orbitals hold 9.60 electrons, and dxy + dx²−y² − (dxz + dyz)/2 − dz² is +0.01, with z along the axis of Vzz. These counts move charge from anions to cations, so they compare only between sites with like neighbours, and to about 0.03 electron. A positive imbalance makes Vzz more positive, but uneven p orbitals, which aren't counted, often outweigh it.", "The gradient at Au1 and Au2 is less sure than the known error says. Those of linear gold(I) were 11 to 38% too small, and those of square-planar gold(III) up to 1.9 mm/s off, most of all where the measured one is near zero.", "At La and Y, a coarser mesh of k-points may change the gradient by up to a quarter, or by 0.04 × 10²¹ V/m² where it is small."]}, "run_times": {"this_property": ["r²SCAN single point with electric field gradients (6 atoms, 2,704 k-points): 83 s on 4 vCPUs (Intel Xeon).", "r²SCAN single point with electric field gradients on a coarser k-mesh as a check (6 atoms, 1,296 k-points): 75 s on 4 vCPUs (Intel Xeon).", "r²SCAN single point (6 atoms, 588 k-points): 19 s on 4 vCPUs (AMD EPYC).", "Together these used 12 vCPU-minutes."]}}